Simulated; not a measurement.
{"formula": "InTiVCl6", "space_group": "C2/c", "property": "relaxed structure and formation energy", "method": {"name": "r²SCAN+U+rVV10 (U = 1.4 eV on Ti and 1 eV on V)", "program": "dft", "known_error": "On oxides and halides with a U in our tests, it missed measured formation enthalpies by 0.03 eV per atom and volumes by 2% on average. Its competing phases and elements may have used any of our builds. Put on one zero, their energies agreed within 0.13 meV per atom in nine of ten, but about one magnetic run in fifty ended in another state."}, "notes": ["A learned potential took the relaxation's first steps, and DFT finished it. No distortion of lower symmetry was looked for, except any that an order of spins or orbitals brings, so the crystal may be unstable against one.", "The hull is built from a list of measured and predicted phases of these elements, in the same method. Most of those were relaxed by a learned potential and then loosely by DFT, which in a few left the potential's cell as it was.", "The energies of the metals with a U, and of O₂, F₂ and Cl₂, each have a shift that is fitted to measured formation enthalpies.", "A label such as Cl1 counts that element's sites, in the structure's order.", "The crystal's structure is within 0.1 Å of space group P-31c.", "The formation energy is relative to fcc In, Ti's fitted energy, V's fitted energy and Cl₂'s fitted energy.", "Our list of phases has no other structure of this formula, so none was compared.", "Its gap is called direct or indirect in the zone of the magnetic cell, which is twice as large as the crystal's primitive cell and folds its bands.", "In our tests on five chlorides and bromides, the gap in r²SCAN with a U was up to 1.5 eV too narrow.", "r²SCAN+U+rVV10 can choose the wrong magnetic order, or give one to a crystal that really has none.", "With a U, an order of the d orbitals can distort a crystal far more than it really does."], "caution": "Some of these results are doubtful; see the notes after them.", "values": {"formation_energy_eV_per_atom": -1.573, "energy_above_hull_meV_per_atom": 23, "band_gap_eV": 1.19, "gap_is_direct": false, "least_direct_gap_eV": 1.23, "density_g_per_cm3": 2.92, "volume_Å3_per_atom": 26.93, "magnetic_order": "antiferromagnetic", "kind_of_order_is_decided_in_this_method": true, "net_moment_μB_per_formula_unit": 0.0, "dimensions_of_bonding": 3, "is_polar": false, "nearest_neighbours_Å": {"Ti–Cl": 2.43, "V–Cl": 2.48, "In–Cl": 3.09}, "neighbours": {"In": "6 Cl (2 at 3.09, 2 at 3.11 and 2 at 3.12 Å) [InCl₆ octahedron, angles 81 to 99°]", "Ti": "6 Cl (2 at 2.43, 2 at 2.44 and 2 at 2.46 Å) [TiCl₆ octahedron, angles 84 to 96°]", "V": "6 Cl (2 at 2.48 and 4 at 2.49 Å) [VCl₆ octahedron, angles 82 to 97°]", "Cl1": "1 Ti at 2.44 Å, 1 V at 2.49 Å (Ti–Cl–V 97°) and 1 In at 3.11 Å", "Cl2": "1 Ti at 2.43 Å, 1 V at 2.49 Å (Ti–Cl–V 97°) and 1 In at 3.12 Å", "Cl3": "1 Ti at 2.46 Å, 1 V at 2.48 Å (Ti–Cl–V 97°) and 1 In at 3.09 Å"}, "shortest_distances_of_other_pairs_Å": {"Ti–V": 3.68}, "lowest_mixture_of_other_formulas": [{"formula": "TiCl3", "space_group": "P-1", "share_of_atoms": 0.444, "formation_energy_eV_per_atom": -1.898, "structure_is_from": "the Materials Project"}, {"formula": "VCl2", "space_group": "P-3m1", "share_of_atoms": 0.333, "formation_energy_eV_per_atom": -1.623, "structure_is_from": "the Materials Project"}, {"formula": "In7Cl9", "space_group": "Pa-3", "share_of_atoms": 0.198, "formation_energy_eV_per_atom": -1.074, "structure_is_from": "the Materials Project"}, {"formula": "In", "share_of_atoms": 0.025}], "energy_above_that_mixture_meV_per_atom": 23}, "structure": {"cell": {"a": 6.389, "b": 11.056, "c": 13.727, "beta": 90.06}, "sites": [["In", "4a", 0, 0, 0], ["Ti", "4e", 0, 0.3349, 0.25], ["V", "4e", 0, 0.6691, 0.25], ["Cl", "8f", 0.1327, 0.4991, 0.3516], ["Cl", "8f", 0.1787, 0.1869, 0.3513], ["Cl", "8f", 0.1879, 0.1823, 0.8532]], "relaxed_in": "r²SCAN+U+rVV10 (U = 1.4 eV on Ti and 1 eV on V)", "before_relaxation": {"source": "a calculated one from the Alexandria database", "space_group": "P-31c", "cell": {"a": 6.377, "c": 14.277}, "sites": [["In", "2b", 0, 0, 0], ["Ti", "2c", "1/3", "2/3", 0.25], ["V", "2d", "2/3", "1/3", 0.25], ["Cl", "12i", 0.0005, 0.3689, 0.1521]]}}, "notes_on_the_results": {"notes": ["The crystal's relaxation began in space group P-31c with 18 atoms in the primitive cell, and didn't keep that symmetry.", "Through its 6 Cl, In shares corners with 6 Ti and 6 V. Through its 6 Cl, Ti shares edges with 3 V, and corners with 6 In. Through its 6 Cl, V shares edges with 3 Ti, and corners with 6 In.", "Occupations of the d shells' natural orbitals, out of 1 for each spin, with U = 1.4 eV on Ti and 1 eV on V: Ti, majority 0.99, 0.27, 0.24, 0.11 × 2 and minority 0.22 × 2, 0.09 × 2, 0.06; V, majority 0.99, 0.98 × 2, 0.16 × 2 and minority 0.13 × 2, 0.04 × 2, 0.03.", "The electrons with a U may settle in several states, and this is the lowest that a search found in this cell. The orbitals with a U have less symmetry than the starting structure, and the atoms were free to follow."]}, "run_times": {"relaxation_and_ground_state": ["The learned potential PET-OMat, first guess at the structure, which DFT may not use (18 atoms): 10 s on 4 vCPUs (AMD EPYC).", "r²SCAN+U+rVV10 single point (18 atoms, 32 k-points, spin-polarised): 2.1 min on 4 vCPUs (Intel Xeon).", "r²SCAN+U+rVV10 search for the lowest filling of the orbitals, 2 runs (18 atoms, 9 k-points, spin-polarised, light settings): 18 to 21 min each on 4 vCPUs (Intel Xeon).", "r²SCAN+U+rVV10 search for the lowest filling of the orbitals (36 atoms, 4 k-points, spin-polarised, light settings): 14 s on 16 vCPUs (AMD EPYC).", "r²SCAN+U+rVV10 single point, 2 runs (18 atoms): 28 s (24 k-points, light settings) and 58 s (32 k-points, spin-polarised) on 4 vCPUs (Intel Xeon).", "r²SCAN+U+rVV10 single point, 27 runs (spin-polarised): from 7 s (18 atoms, 24 k-points, light settings) to 29 s (36 atoms, 12 k-points, light settings) on 16 vCPUs, summing to 6.7 min.", "r²SCAN+U+rVV10 relaxation, 6 runs (spin-polarised): from 18 s (18 atoms, 48 k-points, 2 steps) to 2.0 min (18 atoms, 24 k-points, 10 steps) on 16 vCPUs, summing to 5.0 min.", "r²SCAN+U+rVV10 single point with band energies, 2 runs (36 atoms, 48 k-points, spin-polarised): 90 s (bands at 47 k-points) and 91 s (bands at 31 k-points) on 16 vCPUs (Intel Xeon).", "Together these used 6.9 vCPU-hours."]}}